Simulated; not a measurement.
{"formula": "ZnPdF6", "space_group": "R-3", "property": "lattice thermal conductivity", "of": {"temperature_K": 300}, "method": {"name": "the phonons' Boltzmann equation with three-phonon, four-phonon and isotope scattering, and wave-like tunnelling between branches, on forces from r²SCAN", "program": "The DFT code, phono3py 4.13 and FourPhonon 1.3, with our own scripts for the force constants", "known_error": "In our test of r²SCAN near 300 K on 44 crystals that are bonded in three dimensions, it lay typically 13% above single crystals' measured values and 50% above polycrystals', and one in ten was off by a factor of 2."}, "notes": ["The conductivity is a mean over directions, for the perfect lattice as it is at 0 K, whether or not that survives to this temperature.", "The force constants were fitted to the forces in 170 randomly displaced supercells, with Born charges found by perturbation theory with r²SCAN.", "The strongest bonds set the cubic forces' share, which says little of a loosely held atom.", "The carriers' medians are weighted by the heat that each mode carries, and that of the free path needn't be the product of the other two. These medians follow whichever modes still carry the heat, so more scattering can raise them.", "Branches are counted from the lowest at each wavevector.", "The phonons' mesh has 1,089 wavevectors, and a listed mode's share of the heat is that of all its equivalent wavevectors together. The modes nearest Γ also stand for the longer waves that the mesh misses, so their shares, and those of the lowest frequencies, depend on the mesh.", "Tunnelling between branches is in the conductivity, and is left out of the shares of the heat and of the medians.", "The grains' walls are taken to scatter every phonon. The values by axis within one grain have the bulk crystal's tunnelling.", "Wavevectors q are in the reciprocal axes of the conventional cell.", "The remaining notes are on the crystal's structure and ground state.", "In our tests on compounds of Rh, Ir, Pd, Pt or Au with oxygen or a halogen, the gap in r²SCAN was typically 30 to 50% narrower than HSE06's, which may itself be too wide."], "structure": {"cell": {"a": 4.954, "c": 13.646}, "sites": [["Zn", "3a", 0, 0, 0], ["Pd", "3b", 0, 0, 0.5], ["F", "18f", 0.0102, 0.3594, 0.2485]], "relaxed_in": "r²SCAN", "starting_structure": "a measured one from the Crystallography Open Database"}, "values": {"conductivity_W_per_m_K": 7.0, "conductivity_by_axis_W_per_m_K": {"a": 6.1, "b": 6.1, "c": 8.7}, "isotopically_pure_conductivity_W_per_m_K": 7.0, "conductivity_in_100_nm_grains_W_per_m_K": 5.2, "conductivity_by_axis_within_one_100_nm_grain_W_per_m_K": {"a": 4.6, "b": 4.6, "c": 6.5}, "frequency_below_which_heat_is_carried_in_100_nm_grains_cm-1": {"50%": 71, "90%": 148}, "percent_of_heat_by_the_lowest_three_branches_in_100_nm_grains": 86, "lattice_thermal_diffusivity_mm2_per_s": 2.5, "isochoric_heat_capacity_MJ_per_m3_K": 2.81, "heat_carriers": {"median_free_path_nm": 24, "median_speed_km_per_s": 2.9, "median_lifetime_ps": 8.0, "percent_of_heat_capacity_that_carries_half_the_heat": 2.1}, "frequency_below_which_heat_is_carried_cm-1": {"50%": 62, "90%": 121}, "percent_of_heat_by_frequency_cm-1": {"0 to 20": 8, "20 to 40": 19, "40 to 60": 20, "60 to 80": 22, "80 to 100": 16, "100 to 120": 5, "120 to 140": 2, "140 to 160": 2, "160 to 180": 2, "over 180": 5}, "percent_of_heat_by_branch": {"1": 38, "2": 32, "3": 19, "4": 1, "5": 1, "6": 3, "7 to 24": 6}, "modes_that_carry_the_most_heat": [{"branch": 1, "at": "q = (1/11, 0, 0)", "equivalent_wavevectors": 6, "frequency_cm-1": 18, "speed_km_per_s": 3.4, "lifetime_ps": 64, "percent_of_heat": 4.3}, {"branch": 2, "at": "q = (1/11, 0, 0)", "equivalent_wavevectors": 6, "frequency_cm-1": 19, "speed_km_per_s": 3.9, "lifetime_ps": 43, "percent_of_heat": 3.8}, {"branch": 3, "at": "q = (1/11, 0, 0)", "equivalent_wavevectors": 6, "frequency_cm-1": 29, "speed_km_per_s": 4.7, "lifetime_ps": 18, "percent_of_heat": 2.3}, {"branch": 2, "at": "q = (0, 1/11, 1/3)", "equivalent_wavevectors": 6, "frequency_cm-1": 24, "speed_km_per_s": 3.0, "lifetime_ps": 35, "percent_of_heat": 1.8}, {"branch": 1, "at": "q = (1/11, 0, 1/3)", "equivalent_wavevectors": 6, "frequency_cm-1": 21, "speed_km_per_s": 2.0, "lifetime_ps": 68, "percent_of_heat": 1.5}, {"branch": 1, "at": "q = (0, 1/11, 1/3)", "equivalent_wavevectors": 6, "frequency_cm-1": 23, "speed_km_per_s": 2.4, "lifetime_ps": 40, "percent_of_heat": 1.3}, {"branch": 3, "at": "q = (0, 0, 1/3)", "equivalent_wavevectors": 2, "frequency_cm-1": 37, "speed_km_per_s": 4.4, "lifetime_ps": 25, "percent_of_heat": 1.2}, {"branch": 3, "at": "q = (1/11, 0, 1/3)", "equivalent_wavevectors": 6, "frequency_cm-1": 47, "speed_km_per_s": 4.4, "lifetime_ps": 11, "percent_of_heat": 1.2}], "heat_capacity_weighted_anharmonic_linewidth_percent_of_frequency": 2.7, "cubic_forces_at_classical_thermal_displacements_percent_of_harmonic": 17, "four_phonon_percent_of_heat_carrying_phonons_scattering": 9, "tunnelling_percent_of_conductivity": 4}, "ground_state": {"method": "r²SCAN", "program": "dft", "energy_above_hull_meV_per_atom": 0, "magnetic_order": "none"}, "notes_on_the_results": {"notes": ["The conductivity would be 10% higher without four-phonon scattering, and unchanged in the relaxation-time approximation.", "Our own correction for the longest sound waves, which phono3py's mesh samples poorly, gives 9% of the conductivity.", "Tunnelling isn't calculated again for the mean values without four-phonon scattering, with one isotope of each element and in grains, but is held at 0.31 W/(m K).", "By the fitted force constants, the lowest optical mode at Γ is 143 cm⁻¹, with 100% of its kinetic energy on F; and the lowest mode of the waves that double the cell, at q = (0, 1/2, 1), is 70 cm⁻¹, with 40% of its kinetic energy on Pd, 33% on F and 28% on Zn.", "A separate calculation of its harmonic spectrum, by frozen waves, found no imaginary mode at its own wavevectors."]}, "run_times": {"this_property": ["Drawing of randomly displaced supercells: 2 s on 4 vCPUs (Intel Xeon).", "r²SCAN single point, 174 runs: from 6 s (24 atoms, 9 k-points) to 27 s (40 atoms, 12 k-points) on 4 vCPUs (AMD EPYC), summing to 45 min.", "r²SCAN DFPT permittivity and Born charges with their ground state (8 atoms, 196 k-points, further k-points of its own for the field's response): 8 s on 16 vCPUs (AMD EPYC).", "phono3py and FourPhonon, phonon Boltzmann transport with three-phonon scattering and randomly sampled four-phonon processes, after a fit of force constants to given forces (8 atoms, 1,089 three-phonon q-points): 3.7 min on 16 vCPUs (AMD EPYC).", "Together these used 4.0 vCPU-hours."]}}